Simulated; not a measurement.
{"formula": "SiO2", "space_group": "P4_12_12", "property": "large polarons", "method": {"name": "r²SCAN, by Fröhlich's model and Feynman's solution of it, from the band masses, the Born charges and the vibrations at Γ", "program": "dft", "known_error": "In our tests on six simple semiconductors and halides, the electrons' coupling lay within 20% of the value that follows from measurements in five (listed by Devreese, arXiv:cond-mat/0004497) and was half of it in CuCl (whose measured phonon we took from memory), and holes, edges of d or f bands and compounds of Pb, Bi or Po weren't tested."}, "notes": ["Masses are in electron masses, at the polar phonons' energy from each band edge, and α is the Fröhlich coupling. The model leaves out short-range forces, which can trap a carrier whatever its α.", "The remaining notes are on the crystal's structure and ground state.", "A real form can lie above another if it is made at high pressure or temperature. DFT can also misrank two forms, as r²SCAN puts rutile above anatase, and hcp Co above bcc.", "The gap in r²SCAN is typically 20 to 30% too narrow, by our tests."], "caution": "The crystal's structure or ground state is in some doubt; see the notes after the results.", "values": {"electron_frohlich_coupling": 1.73, "electron_polaron_binding_meV": 183, "electron_polaron_mass_m_e": 0.76, "hole_frohlich_coupling": 3.63, "hole_polaron_binding_meV": 396, "hole_polaron_mass_m_e": 6.9, "mean_longitudinal_polar_phonon_meV": 104}, "structure": {"cell": {"a": 4.982, "c": 6.921}, "sites": [["Si", "4a", 0.1979, 0.1979, 0], ["O", "8b", 0.1086, 0.7617, 0.4311]], "relaxed_in": "r²SCAN", "starting_structure": "a calculated one from the Materials Project"}, "ground_state": {"method": "r²SCAN", "program": "dft", "energy_above_hull_meV_per_atom": 7, "magnetic_order": "none"}, "notes_on_the_results": {"notes": ["ε∞ is 2.20 and ε₀ is 3.92, and 1/ε∞ − 1/ε₀, as a mean over directions, is 0.199. The longitudinal polar modes that screen most lie between 66 and 154 meV.", "Electrons, at Γ: the conductivity mass is 0.55, and α uses ⟨√m⟩² = 0.54. Summed over the polar modes, α is 1.73, and with a mean phonon of 104 meV the length √(ħ/2mω) is 8.3 Å. The polaron is bound by 183 meV, and its mass is 0.76.", "Holes, at Γ: the conductivity mass is 3.0, and α uses ⟨√m⟩² = 2.4. Summed over the polar modes, α is 3.63, and with a mean phonon of 104 meV the length √(ħ/2mω) is 3.9 Å. The polaron is bound by 396 meV, and its mass is 6.9. So heavy a carrier, with so short a length, may really be a small polaron, which this model doesn't describe. The band is no ellipsoid, and by a rough estimate its warping could change the polaron's mass by a tenth to a fifth.", "Each band within 0.12 eV of an edge is calculated out to 0.4 Å⁻¹ from it, and interpolated smoothly between the calculated directions. The conductivity mass is from the carriers' mean squared speed in those bands, by Boltzmann's weights. Their kT is set to two fifths of the phonons' energy, so that a parabolic band's current would be carried at that energy.", "For the coupling and the range of masses, a band is taken as a parabola in each direction, which understates α and the polaron's mass where it flattens further out. Where it doesn't reach the phonons' energy, the parabola is fitted where it comes nearest to that, and is rough. In the coupling, a split-off band counts by its Boltzmann factor at 300 K, or is left out if it's over 0.04 eV away and flat in some direction. A polaron's mass is the conductivity mass times the factor that Feynman's whole solution gives for the ellipsoid that best fits its band.", "The remaining notes are on the crystal's structure and ground state.", "The crystal's relaxation began in space group P2_12_12_1 with 24 atoms in the primitive cell, and ended within 0.03 Å of the higher symmetry of space group P4_12_12.", "The crystal lies 7 meV per atom above another structure of this formula, a measured one (COD 9005017) in space group P3_221."]}, "run_times": {"this_property": ["r²SCAN DFPT Γ-point phonons, permittivity and Born charges with their ground state (12 atoms, 64 k-points, further k-points of its own for the field's response): 20 s on 16 vCPUs (AMD EPYC).", "r²SCAN single point with band energies (12 atoms, 64 k-points, bands at 56 k-points): 15 s on 4 vCPUs (AMD EPYC).", "Together these used 6.3 vCPU-minutes."]}}